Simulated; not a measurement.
{"formula": "Cs2ThBr8", "space_group": "C2/m", "property": "refractive index and optical absorption", "method": {"name": "r²SCAN+rVV10 by independent particles, moved to HSE06's gap, without excitons, local fields, phonons or spin–orbit coupling", "program": "dft", "known_error": "In our tests on 54 crystals with direct gaps over 1.2 eV, it missed the refractive index measured below the gap by 3% on average, while Abbe numbers were about a quarter too high, and absorption near the edge was often only half the measured."}, "notes": ["Local fields would lower the index and the absorption most for light polarised perpendicular to its layers. In our tests on four layered semiconductors, that index less the one within the layers was 0.2 to 0.6 too high, so a large birefringence may be half the real one, and a small one many times too small or of the wrong sign.", "The onsets share the error of HSE06's gap. In our tests on 150 semiconductors to which it gave 1 to 4 eV, HSE06 missed the measured gap by 0.3 eV on average, and was up to about 1 eV too narrow in ionic ones.", "Coordinates of k are in the reciprocal axes of the conventional cell.", "The remaining notes are on the crystal's structure and ground state.", "The gap of a halide in r²SCAN+rVV10 is typically 25 to 35% too narrow, by our tests."], "caution": "Some of these results are doubtful; see the notes after them.", "values": {"refractive_index_at_long_wavelengths": 1.81, "electronic_permittivity": 3.26, "refractive_index_at_589_nm": 1.88, "refractive_index_at_589_nm_by_polarisation": {"along b": 1.68, "at 56° from c": 1.71, "at 26° from a": 2.21}, "birefringence_at_long_wavelengths": 0.403, "birefringence_at_589_nm": 0.529, "abbe_number": 12, "onset_of_direct_absorption_at_1_per_μm_eV": 3.8, "onset_above_band_gap_eV": 0.55, "onset_of_direct_absorption_at_10_per_μm_eV": 3.83, "direct_absorption_at_589_nm_per_μm": 0, "efficiency_of_an_ideal_solar_cell_0.5_μm_thick_by_direct_absorption_percent": 0.5}, "structure": {"cell": {"a": 11.629, "b": 11.001, "c": 8.742, "beta": 120.1}, "sites": [["Cs", "4i", 0.2149, 0, 0.614], ["Th", "2a", 0, 0, 0], ["Br", "4i", 0.279, 0, 0.2548], ["Br", "4i", 0.4348, 0, 0.0715], ["Br", "8j", 0.0285, 0.1748, 0.7815]], "relaxed_in": "r²SCAN+rVV10", "starting_structure": "a calculated one from the Alexandria database"}, "ground_state": {"method": "r²SCAN+rVV10", "program": "dft", "energy_above_hull_meV_per_atom": 89, "magnetic_order": "none"}, "notes_on_the_results": {"notes": ["Every transition is moved up by 0.85 eV, which makes the least direct gap 3.30 eV, as in HSE06. The band gap in HSE06 is 3.25 eV, and without phonons nothing is absorbed between the two.", "The transition across r²SCAN+rVV10's least direct gap, at a point near k = (0.57, 0, 0.18), is forbidden or nearly so: its Kane energy 2|p|²/m is under 0.01 eV. The first transition at that point whose mean Kane energy is 1 eV or more lies 0.73 eV higher.", "Direct absorption that is under 1 per μm, but can still matter in a thick piece, begins at the least direct gap of 3.30 eV.", "Some polarisation reaches 1 per μm at 3.47 eV, but from 3.52 to 3.79 eV none does, and only at 5.20 eV do they all. The first polarisation lies at 25° from a and the last at 48° from a, 73° apart. In between, the strongest absorption falls back to 0.00 per μm, at 3.71 eV.", "Up to 10 eV, the mean ε₂, smoothed by 0.1 eV, has peaks of 8.7 at 4.0 eV, 1.4 at 5.7 eV and 3.2 at 6.6 eV.", "A weaker band lies below the main absorption, and the onset at 1 per μm may be either's."]}, "run_times": {"this_property": ["HSE06 single point with band energies (11 atoms, 3×3×3 k-mesh, bands at 7 k-points): 31 s on 16 vCPUs (Intel Xeon).", "r²SCAN+rVV10 single point with independent-particle optics (11 atoms, 36 k-points, 135 bands, k·p interpolation between the k-points): 98 s on 4 vCPUs (Intel Xeon).", "r²SCAN+rVV10 single point with independent-particle optics (11 atoms, 36 k-points, 1 k-point for the optics, 38 empty bands): 56 s on 4 vCPUs (Intel Xeon).", "Together these used 19 vCPU-minutes."]}}